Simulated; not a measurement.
{"film": "amorphous Ga₂O₃", "defect": "an oxygen vacancy", "method": "Plane-wave PAW DFT in VASP 6.6.1, with the potentials In_d, Ga_d_GW, Zn, O and H, at 450 eV, in a periodic amorphous cell of about 72 metal atoms, made self-consistent at the one k-point (¼, ¼, ¼). Each run begins with a rough one in PBEsol, which in a charged cell gives a BRMIX warning, as it starts from neutral atoms. Every run is a single point at a structure that r²SCAN relaxed in our DFT code, in a cell that a learned potential had quenched. A defect's structure is a minimum from a search about one site. It needn't be the lowest there, nor its charge the stable one. The cell has one defect for about 100 O, and a uniform background cancels any charge. Its O are matched to the perfect film's by the least movement, which also names any vacant site, and a distance from the defect is from the nearest of that site and its H. r²SCAN and LAK are meta-GGAs, and HSE06 is a screened hybrid. A shift is a core electron's binding energy, as XPS sees it, less its element's mean in the perfect cell. An initial-state shift has no hole, and is that of the depth of r²SCAN's 1s level, for the metals too. A shift with the hole comes from the cost in total energy of taking an electron from one atom's O 1s, In 3d, Ga 2p or Zn 2p shell and out of the cell, while the valence electrons relax, without spin, and the atoms and the other core electrons are held. That cost less the 1s level's depth is set against its mean over eight O, or two atoms of that metal, drawn at random from the perfect cell, and the difference is added to the initial-state shift. A defect's cell is aligned with the perfect one on the levels of the half of the atoms that lie furthest from the defect. The atoms described are any hydroxyl's O, the nearest metal to any H on metal and, where electrons are trapped, the nearby metal or pair of metals whose spheres gain most s electrons in r²SCAN. Beside an H, those must also match the metals that hold the electrons in our DFT code. If that leaves no O or no metal, the most changed one is added, which is that within 4 Å whose 1s level the defect moves most, up or down. In, Ga and Zn count as bonded to O within 2.65, 2.35 and 2.5 Å, and to H within 2.45, 2.2 and 2.25, and H to O within 1.3.", "film's_making": "The film is modelled by 8 cubic, periodic and stoichiometric cells of 180 atoms, with no surface and no hydrogen of their own. A learned potential cooled each from a melt, at 10 K/ps from 1,900 to 700 K, at no pressure. r²SCAN relaxed the cells to zero pressure, though a cube keeps a shear stress of about 1 GPa, and aged them: it put a vacancy (neutral, and +2) or a proton at each O, or a hydride beside each metal atom, relaxed, undid that and relaxed again, and kept any form that was over 0.04 eV lower with no O–O or metal–metal bond. A wider search can still find lower ones. A sputtered or ALD film isn't made so, and its structure may differ.", "known_errors": "An initial-state shift can have the wrong sign beside a defect: in our first 450 or so defects, r²SCAN's hole added 0.4 to 1.0 eV at a hydroxyl, and took 0.3 to 1.0 eV from a metal with trapped electrons, 0.2 ± 0.1 from a hydride's metal and 0.1 ± 0.2 from an O beside a vacancy. Beside a charged defect that was alone, with no free carriers, the shifts would be roughly 0.2 eV higher for each positive charge and lower for each negative one, which can be 100% of them, and that isn't added. The few drawn atoms leave the zero of the shifts with a hole unsure by about 0.04 eV, or 8% of a shift of 0.5 eV. In five defects' cells, a cutoff of 600 eV or four k-points moved r²SCAN's shifts by at most 0.01 eV, or 2% of their mean size. Between gases, such shifts were within about 5% of those of PySCF with all electrons, though each metal had only two or three gases. No larger cell was tried, and no second code has repeated a film.", "lab_check": "Against hydroxyls' measured O 1s shifts in eight crystalline hydroxides and oxyhydroxides, r²SCAN's were 14% (0.16 eV) off on average, mostly too small, which passes our bar of 25%. LAK's and HSE06's were 12% off. In amorphous InGaZnO₄, ZnGa₂O₄ and ZnAl₂O₄, seven separations of O 1s from a metal's line, less the same in that metal's own oxide, were 92% (0.23 eV) off in r²SCAN, which misses that bar, though the sources themselves scatter by 0.1 to 0.3 eV. The shifts of metal–metal bonds in GaSe and InSe had the right sign and were 33% too small, but are too few for a test. No shift at a vacancy or a hydride was checked.", "series": "XPS shifts: oxygen vacancies in amorphous Ga₂O₃", "cell": {"name": "cell 7, site 131", "atoms_with_no_defect": "Ga72 O108", "side_Å": 12.8, "film's_density_g/cm³": 5.26}, "charge": "0", "metals_about_the_vacant_site_in_the_perfect_film": "Ga3", "atoms_within_4_Å_of_the_defect_or_described_below,_by_their_numbers_in_this_cell,_xyz_in_Å": "the vacant site: 0.00 0.00 0.00; Ga 19: -1.29 -0.29 0.53; Ga 39: 0.53 1.36 0.47; O 159: 0.12 -2.17 -0.33; O 158: -2.16 -0.29 -1.24; O 77: 1.33 1.93 -1.15; O 112: 2.13 0.94 1.44; Ga 4: 1.35 -1.88 -1.64; O 128: -1.32 -1.69 1.89; O 80: 0.04 0.29 2.99; O 132: -0.38 2.64 1.49; O 89: 1.20 -0.49 -2.81; Ga 25: 0.15 -2.79 1.55; O 106: 1.85 -1.80 1.96; Ga 34: -2.45 1.47 -1.74; O 149: -1.35 2.82 -1.19; Ga 37: 1.79 -0.18 2.90; O 122: -3.20 -0.01 1.24; O 133: 3.01 -1.56 -0.81; Ga 11: 0.24 3.07 -2.28; Ga 23: -1.64 -0.64 3.44; Ga 43: -0.85 -3.62 -1.12; Ga 9: -0.24 -0.03 -3.91", "atoms": [{"line": "O 1s of atom 159", "is": "the most changed O within 4 Å", "neighbours_(and_how_many_O_each_metal_has)": "Ga at 1.82 Å (5 O), Ga at 1.92 Å (5 O), Ga at 1.98 Å (5 O)", "from_the_defect_Å": 2.2, "in_the_perfect_film": "Ga at 1.83 Å (4 O), Ga at 1.85 Å (5 O), Ga at 1.89 Å (5 O)", "moved_from_there_Å": 0.58, "initial-state_shift_in_r²SCAN_eV": 0.52, "of_which_the_change_from_the_perfect_film_eV": 0.71, "shift_with_the_hole_eV": {"r²SCAN": 0.41, "LAK": 0.4, "HSE06": 0.41}}, {"line": "Ga 2p of atom 19", "is": "a metal with a share of the trapped electrons", "neighbours": "O at 1.95, 1.97 and 2.05 Å; nearest metal Ga at 2.46 Å", "from_the_defect_Å": 1.43, "in_the_perfect_film": "O at 1.90, 1.92, 1.93, 1.95 and 2.00 Å; nearest metal Ga at 2.94 Å", "moved_from_there_Å": 0.65, "s_electrons_gained_in_r²SCAN": 0.18, "initial-state_shift_in_r²SCAN_eV": 0.41, "of_which_the_change_from_the_perfect_film_eV": 0.13, "shift_with_the_hole_eV": {"r²SCAN": 0.04, "LAK": 0.05, "HSE06": 0.0}}, {"line": "Ga 2p of atom 39", "is": "a metal with a share of the trapped electrons", "neighbours": "O at 1.87, 1.89 and 1.92 Å; nearest metal Ga at 2.46 Å", "from_the_defect_Å": 1.53, "in_the_perfect_film": "O at 1.82, 1.85, 1.87 and 1.87 Å; nearest metal Ga at 3.08 Å", "moved_from_there_Å": 0.42, "s_electrons_gained_in_r²SCAN": 0.07, "initial-state_shift_in_r²SCAN_eV": -0.16, "of_which_the_change_from_the_perfect_film_eV": 0.09, "shift_with_the_hole_eV": {"r²SCAN": -0.53, "LAK": -0.58, "HSE06": -0.57}}], "other_atoms_within_4_Å": {"columns": "the atom (and its neighbours), its distance from the defect in Å, its initial-state shift in r²SCAN, and the change in that from the perfect film, in eV", "rows": ["O 158 (Ga3) 2.51 0.79 0.59", "O 77 (Ga3) 2.61 -0.16 0.04", "O 112 (Ga3) 2.74 -0.13 0.07", "Ga 4 (5 O, was 4 O) 2.84 0.20 0.09", "O 128 (Ga3) 2.86 0.24 0.07", "O 80 (Ga3) 3.01 -0.67 0.08", "O 132 (Ga3) 3.05 -0.50 -0.30", "O 89 (Ga3) 3.09 0.26 0.18", "Ga 25 (5 O) 3.19 0.38 0.36", "O 106 (Ga3) 3.24 0.38 0.19", "Ga 34 (4 O) 3.35 0.56 0.17", "O 149 (Ga3) 3.35 0.51 0.01", "Ga 37 (4 O) 3.41 -0.08 0.21", "O 122 (Ga3) 3.43 0.25 -0.12", "O 133 (Ga3) 3.48 0.10 -0.06", "Ga 11 (6 O) 3.83 -0.06 -0.16", "Ga 23 (5 O) 3.87 -0.41 0.01", "Ga 43 (5 O) 3.89 0.36 0.26", "Ga 9 (4 O) 3.92 0.28 0.21"]}, "initial-state_shifts_in_r²SCAN_of_the_cell's_107_O": {"mean_change_from_the_perfect_film_of_the_12_within_4_Å_eV": 0.12, "greatest_eV": {"here": 0.81, "at_the_same_sites_in_the_perfect_film": 0.9}, "number_over_+0.8_eV": {"here": 1, "at_the_same_sites_in_the_perfect_film": 2}}, "mean_seconds_for_one_hole_on_16_vCPUs,_with_the_last_two_starting_from_r²SCAN's_orbitals": {"the start in PBEsol": 273, "r²SCAN": 340, "LAK": 330, "HSE06": 2499}, "run_times": ["r²SCAN ground state, with core levels and field gradients, in VASP, 2 runs (179 to 180 atoms): 743 to 1,113 s each on 16 vCPUs (AMD EPYC, Intel Xeon).", "single points with a core hole in r²SCAN, then LAK, then HSE06, in VASP, 3 runs (179 atoms): 3,405 to 3,513 s each on 16 vCPUs (AMD EPYC, Intel Xeon).", "LAK ground state, with core levels and field gradients, in VASP (179 atoms): 824 s on 16 vCPUs (AMD EPYC).", "HSE06 ground state, with core levels and field gradients, in VASP (179 atoms): 4,367 s on 16 vCPUs (AMD EPYC)."]}